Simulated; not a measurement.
{"formula": "CaAgO2", "space_group": "Cmmm", "property": "phonon spectrum", "method": {"name": "harmonic phonons by finite displacements in r²SCAN", "program": "Our DFT code for the forces and phonopy 4.13 for the interpolation, with our own scripts for the force constants and sums", "known_error": "In our tests of r²SCAN, 11 of 136 crystals with a measured structure had an imaginary mode, and in 7 crystals whose lowest mode was at 20i to 73i cm⁻¹, VASP's lay within 9 cm⁻¹ of it."}, "notes": ["The force constants are from frozen waves at 6 distinct wavevectors, on a superlattice that is at least 6 Å across.", "The electrons are smeared by 0.15 eV, which weakens any anomaly that comes from the Fermi surface.", "The zone's boundary is listed only where a wave doubles the cell.", "In a metal an imaginary mode can depend on the functional: in our test on a compound without moments, one of about 70i cm⁻¹ in r²SCAN was a real 75 in PBEsol.", "The k-points can move a metal's low modes far: in our tests a denser mesh raised one by half in one metal, and made a large imaginary one real in another.", "The dispersion's lines are in the reciprocal axes of the conventional cell, and run from Γ up to the wave that doubles the primitive cell. A point with * is interpolated, which is least sure for the lowest branches, and can make a real mode imaginary. On a superlattice under 10 Å across, a low mode with * can be off by half or more, as one was in our test of HfVGe.", "A negative frequency is an imaginary one.", "Wavevectors q are in the reciprocal axes of the conventional cell. After ≡ comes the shortest equivalent one."], "caution": "Some of these results are doubtful; see the notes after them.", "values": {"has_imaginary_modes": true, "most_imaginary_frequency_cm-1": -108, "most_imaginary_at": "q = (0, 0, 1/2)", "highest_frequency_cm-1": 470, "optical_frequencies_at_gamma_cm-1": [74, 106, 119, 135, 140, 180, 213, 218, 226, 261, 314, 329, 331, 343, 345, 372, 374, 394, 402, 439, 453], "frequencies_at_zone_boundary_cm-1": {"q = (0, 0, 1/2)": [-108, 103, 106, 122, 133, 141, 155, 157, 183, 185, 198, 256, 261, 315, 343, 347, 349, 357, 366, 386, 394, 396, 430, 454], "q = (1, 0, 1/2)": [-96, 92, 98, 115, 118, 133, 139, 157, 179, 179, 230, 262, 265, 317, 333, 340, 359, 360, 372, 374, 395, 406, 425, 456], "q = (1/2, 1/2, 0)": [36, 72, 74, 87, 106, 118, 148, 155, 206, 208, 226, 232, 269, 323, 329, 333, 344, 346, 364, 368, 395, 419, 444, 454], "q = (1, 0, 0) ≡ (0, 1, 0)": [73, 79, 82, 102, 102, 117, 134, 135, 155, 177, 208, 222, 272, 311, 331, 332, 343, 346, 359, 390, 390, 401, 451, 460], "q = (1/2, 1/2, 1/2)": [97, 105, 120, 120, 126, 157, 183, 203, 225, 228, 229, 258, 286, 291, 340, 347, 350, 365, 367, 373, 387, 417, 425, 433]}, "dispersion_cm-1": {"(ζ, 0, 0)": {"ζ = 0": [0, 0, 0, 74, 106, 119, 135, 140, 180, 213, 218, 226, 261, 314, 329, 331, 343, 345, 372, 374, 394, 402, 439, 453], "ζ = 1/4*": [22, 33, 60, 71, 103, 118, 139, 164, 171, 206, 226, 246, 285, 288, 329, 335, 344, 360, 370, 376, 393, 399, 426, 466], "ζ = 1/2*": [33, 68, 76, 80, 109, 117, 147, 156, 189, 224, 227, 229, 269, 318, 330, 341, 346, 357, 364, 368, 395, 408, 427, 469], "ζ = 3/4*": [54, 79, 80, 100, 117, 117, 125, 155, 172, 172, 223, 239, 286, 294, 330, 343, 346, 348, 356, 383, 392, 399, 449, 463], "ζ = 1": [73, 79, 82, 102, 102, 117, 134, 135, 155, 177, 208, 222, 272, 311, 331, 332, 343, 346, 359, 390, 390, 401, 451, 460]}, "(0, ζ, 0)": {"ζ = 0": [0, 0, 0, 74, 106, 119, 135, 140, 180, 213, 218, 226, 261, 314, 329, 331, 343, 345, 372, 374, 394, 402, 439, 453], "ζ = 1/4*": [23, 24, 49, 74, 108, 119, 132, 136, 180, 216, 216, 218, 263, 313, 329, 332, 343, 344, 352, 393, 396, 402, 439, 453], "ζ = 1/2*": [46, 46, 75, 90, 114, 120, 123, 127, 179, 198, 213, 222, 268, 313, 330, 333, 341, 343, 344, 392, 402, 408, 443, 452], "ζ = 3/4*": [65, 66, 77, 111, 112, 114, 125, 126, 171, 178, 210, 224, 271, 312, 330, 333, 343, 346, 348, 390, 400, 401, 452, 454], "ζ = 1": [73, 79, 82, 102, 102, 117, 134, 135, 155, 177, 208, 222, 272, 311, 331, 332, 343, 346, 359, 390, 390, 401, 451, 460]}, "(0, 0, ζ)": {"ζ = 0": [0, 0, 0, 74, 106, 119, 135, 140, 180, 213, 218, 226, 261, 314, 329, 331, 343, 345, 372, 374, 394, 402, 439, 453], "ζ = 1/8*": [17, 35, 48, 77, 98, 120, 144, 169, 196, 208, 220, 252, 279, 303, 336, 338, 345, 357, 369, 371, 377, 381, 438, 443], "ζ = 1/4*": [33, 45, 69, 93, 99, 123, 158, 194, 212, 230, 240, 277, 283, 288, 338, 343, 347, 351, 352, 361, 370, 402, 419, 434], "ζ = 3/8*": [-60, 79, 102, 103, 106, 128, 172, 173, 202, 210, 231, 254, 264, 296, 344, 348, 351, 355, 362, 370, 386, 399, 431, 439], "ζ = 1/2": [-108, 103, 106, 122, 133, 141, 155, 157, 183, 185, 198, 256, 261, 315, 343, 347, 349, 357, 366, 386, 394, 396, 430, 454]}}, "density_of_states": {"bin_width_cm-1": 25, "percent_of_modes": [0, 2, 3, 6, 11, 3, 4, 5, 7, 4, 5, 5, 2, 12, 12, 7, 5, 5, 1], "percent_imaginary": 0.4}, "mean_frequency_cm-1": null, "zero_point_energy_meV_per_atom": null, "vibrational_entropy_J_per_K_mol_atoms": null, "isochoric_heat_capacity_J_per_K_mol_atoms": null}, "structure": {"cell": {"a": 6.707, "b": 9.529, "c": 3.302}, "sites": [["Ag", "2a", 0, 0, 0], ["Ag", "2b", 0.5, 0, 0], ["Ca", "4f", 0.25, 0.25, 0.5], ["O", "4h", 0.2082, 0, 0.5], ["O", "4i", 0, 0.2771, 0]], "relaxed_in": "r²SCAN", "starting_structure": "a calculated one from the Materials Project"}, "ground_state": {"method": "r²SCAN", "program": "our DFT code", "energy_above_hull_meV_per_atom": 20, "magnetic_order": "none"}, "notes_on_the_results": {"notes": ["The imaginary modes weren't calculated again with more k-points, although too few can make one where the bands are steep.", "There are imaginary modes at 2 of the 6 wavevectors that were calculated. The lowest calculated mode is 108i cm⁻¹ at q = (0, 0, 1/2). It has 100% of its kinetic energy on O, and moves the atoms mostly along c. O moves furthest. So the crystal, as calculated, would distort at 0 K, unless zero-point motion prevents it. Heat can make such a structure stable, which harmonic phonons can't show.", "The sums over the modes don't count as values, since they need every mode to be real. With every imaginary mode, which is 0.4% of all, taken as a real one of the same size, the sums over the zone give a mean frequency of 257 cm⁻¹, a zero-point energy of 47.7 meV per atom, and at 298 K an entropy of 25.3 and a heat capacity of 21.6 J/(K·mol of atoms).", "It's calculated as a metal, without LO–TO splitting, so if the real crystal has a gap, the top of each band of modes may be too low.", "The remaining notes are on the crystal's structure and ground state.", "The crystal lies 20 meV per atom above another structure of this formula, one built by analogy with a form of SrAgO₂, in space group C2/m.", "By the formula's charges, there are holes on its Ag or its anions, which r²SCAN may spread too far. So the real crystal may have moments or a gap, as most other salts with such holes do in our calculations."]}, "run_times": {"this_property": ["Our DFT code, r²SCAN single point (8 atoms, 960 k-points): 53 s on 4 vCPUs (Intel Xeon).", "Our DFT code, r²SCAN single point, 40 runs: from 11 s (8 atoms, 960 k-points) to 89 s (16 atoms, 480 k-points) on 16 vCPUs, summing to 23 min.", "phonopy, phonon spectrum and thermal properties from given force constants (8 atoms): 2 s on 4 vCPUs (AMD EPYC).", "phonopy, phonon density of states from given force constants (8 atoms): 2 s on 4 vCPUs (AMD EPYC).", "phonopy, phonon dispersion from given force constants (8 atoms): 2 s on 4 vCPUs (AMD EPYC).", "Together these used 6.1 vCPU-hours."]}}